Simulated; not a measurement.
{"series": "Ca on Pb's site in different crystals", "what_changes": "the host, in order of its band gap", "about": "These values are gathered from the members' own records, and the series may have further members that aren't given here. A pair of members is compared in the methods that have both. The methods disagree on it if two put it in opposite orders, each by more than any stated margin, and it's otherwise too close to tell if one is within that margin. Signs are counted likewise. A percentage is null where the mean size is within the margin. Agreement between methods doesn't show that they're right.", "quantities": [{"quantity": "formation energy from the elements at 0 K, with the Fermi level in mid-gap, in eV", "methods_and_checks": ["The guest comes from its element at 0 K, and any atom that it replaces returns to its own, so no compound limits their chemical potentials. The Fermi level is in the middle of HSE06's gap, and each method has its own lowest charge there. The elements have r²SCAN's structures and magnetic orders in each method, but for weak moments and moves worth under 0.05 eV, and any change that r²SCAN found in a larger supercell is added in each. Unless it's noted otherwise, the r²SCAN and rev-vdW-DF2 values are VASP's, shifted by our DFT code's difference from it on single points in r²SCAN. The HSE06 value comes from the same code and supercells as its levels, with no dispersion forces. The rev-vdW-DF2 value comes from single points in VASP on r²SCAN's structures and spins, at each charge within 0.5 eV of the lowest in r²SCAN. HSE06's and rev-vdW-DF2's formation energies haven't been checked against measurements."], "members": [{"member": "PbSe (Fm-3m)", "r²SCAN+rVV10": -3.19, "HSE06": -3.13, "rev-vdW-DF2": -2.98}, {"member": "PbS (Fm-3m)", "r²SCAN+rVV10": -3.5, "HSE06": -3.46, "rev-vdW-DF2": -3.31}, {"member": "PbTiO3 (P4mm)", "r²SCAN": -4.3, "HSE06": -4.38, "rev-vdW-DF2": -4.18}, {"member": "PbZrO3 (Pbam)", "note": "The host is probably unstable at 0 K.", "r²SCAN": -4.08, "HSE06": -4.13, "rev-vdW-DF2": -3.95}], "agreement": {"margin": 0.1, "all methods": {"on_each_member's_sign": {"agree": 4, "disagree": 0}, "on_each_pair's_order": {"agree": 6, "disagree": 0}}, "rev-vdW-DF2 against HSE06": {"on_each_member's_sign": {"agree": 4, "disagree": 0}, "on_each_pair's_order": {"agree": 6, "disagree": 0}, "mean_difference": 0.17, "mean_absolute_difference_as_percent_of_the_mean_size": 4.5, "mean_absolute_difference_in_changes_between_members_as_percent_of_their_mean_size": 4.1}, "r²SCAN+rVV10 against HSE06": {"on_each_member's_sign": {"agree": 2, "disagree": 0}, "on_each_pair's_order": {"agree": 1, "disagree": 0}, "mean_difference": -0.05, "mean_absolute_difference_as_percent_of_the_mean_size": 1.5, "mean_absolute_difference_in_changes_between_members_as_percent_of_their_mean_size": 6.1}, "r²SCAN against HSE06": {"on_each_member's_sign": {"agree": 2, "disagree": 0}, "on_each_pair's_order": {"agree": 1, "disagree": 0}, "mean_difference": 0.065, "mean_absolute_difference_as_percent_of_the_mean_size": 1.5, "mean_absolute_difference_in_changes_between_members_as_percent_of_their_mean_size": 12.0}}}]}